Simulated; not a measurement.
{"formula": "Pd4AlSn", "space_group": "Pnma", "property": "orbital make-up of the electronic states", "method": {"name": "r²SCAN, with Löwdin's projections of the states", "program": "our DFT code", "known_error": "In our tests on 61 crystals, our DFT code and VASP agreed within 0.05 eV on a centre and 1 point on a share nine times in ten, but another choice of orbitals often changes a share by 10 to 60% of itself, and typically moves a centre by 0.1 eV, or by 0.3 for an early metal's d and 0.7 for a metal's p."}, "notes": ["Our DFT code projects the states on free atoms' orbitals, made orthogonal by Löwdin's method, and our own script averages over energy, so counts and shares are approximate.", "A shell's centre is the mean energy of the middle 80% of its filled states, over all its element's atoms, and its marks are the means around their 10% and 90% points. Its count includes its share of the bonds, so a formally empty shell has one too.", "Energies are from the Fermi level, and states are counted down to −12 eV, or −17 for Al 3p, Sn 5s and Sn 5p. A shell may have gaps between its marks, so its centre is a mean and needn't be a level. Weight in a distant band can pull a mark far out, and the centre too.", "Densities of states are of both spins, and are converged to about 5%, except beside narrow peaks and in dips. Those at the Fermi level are averaged over about 0.1 eV, so beside a steep edge they take in its tail.", "The rest of the states lies in shells that aren't named, such as most elements' outer s, or in no orbital, as between the atoms. Most metals' empty p shells aren't projected on, so their neighbours' counts and shares take in part of that weight.", "These states are calculated without spin–orbit coupling, which would split Sn 5p."], "values": {"filled_shells": {"Pd 4d": {"electrons_per_atom": 9.4, "centre_eV": -3.02, "lower_mark_eV": -4.8, "upper_mark_eV": -1.5}, "Al 3p": {"electrons_per_atom": 2.0, "centre_eV": -3.72, "lower_mark_eV": -6.1, "upper_mark_eV": -0.7}, "Sn 5s": {"electrons_per_atom": 1.3, "centre_eV": -8.01, "lower_mark_eV": -9.8, "upper_mark_eV": -2.1}, "Sn 5p": {"electrons_per_atom": 2.6, "centre_eV": -3.77, "lower_mark_eV": -6.2, "upper_mark_eV": -0.7}}, "states_at_the_fermi_level_per_eV_per_atom": 0.33, "mean_states_per_eV_per_atom_in_ranges_from_the_fermi_level": {"−1.5 to 0 eV": 0.57, "−0.3 to 0 eV": 0.36, "0 to 0.3 eV": 0.31, "0 to 1.5 eV": 0.21}, "shares_at_the_fermi_level_percent": {"Pd 4d": 40, "Sn 5p": 19, "Al 3p": 18, "Sn 5s": 5, "the rest": 19}, "states_at_the_fermi_level_per_eV_per_atom_of_its_element": {"Pd 4d": 0.2, "Al 3p": 0.35, "Sn 5s": 0.094, "Sn 5p": 0.37}}, "structure": {"cell": {"a": 7.043, "b": 3.313, "c": 16.301}, "sites": [["Pd", "4c", 0.0151, 0.25, 0.0669], ["Pd", "4c", 0.0517, 0.25, 0.7947], ["Pd", "4c", 0.1222, 0.25, 0.5528], ["Pd", "4c", 0.1313, 0.25, 0.3429], ["Al", "4c", 0.2516, 0.25, 0.9453], ["Sn", "4c", 0.2631, 0.25, 0.1868]], "relaxed_in": "r²SCAN", "starting_structure": "a calculated one from the Alexandria database"}, "ground_state": {"method": "r²SCAN", "program": "our DFT code", "energy_above_hull_meV_per_atom": 29, "magnetic_order": "none"}, "notes_on_the_results": {"notes": ["Within 1.5 eV of the Fermi level the density of states, per eV and atom and averaged over about 0.1 eV, is highest (1.62) at the lower end of that range. Within 1.5 eV of the Fermi level it is lowest (0.15) at +1.10 eV."]}, "run_times": {"this_property": ["Our DFT code, r²SCAN single point with density of states (24 atoms, 165 k-points, 800-point k-mesh for the density of states): 56 s on 16 vCPUs (AMD EPYC)."]}}